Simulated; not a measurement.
{"formula": "TaMoSe4", "space_group": "P-6m2", "property": "plasma frequency and Fermi velocity", "method": {"name": "r²SCAN+rVV10", "program": "The DFT code and BoltzTraP2 26.3.1", "known_error": "In our tests on 28 metals, its plasma frequencies missed the measured ones by 13% in the median and were mostly too high, most of all in the magnets Fe and FeSn, at 1.7 and 2.6 times the measured."}, "notes": ["BoltzTraP2 interpolated the bands from 840 irreducible k-points. The sums over the Fermi surface are at 300 K, without spin–orbit coupling. The plasma frequency is Drude's, unscreened. All electrons are taken to have one mean free path λ, which isn't calculated. Correlations that make electrons heavier are left out.", "These are the figures of the magnetic order that is given, and can change much with that order.", "The remaining notes are on the crystal's structure and ground state.", "The magnetic orders were compared without spin–orbit coupling, which is strong on Ta, and can change which is lowest."], "caution": "The crystal's structure or ground state is in some doubt; see the notes after the results.", "structure": {"cell": {"a": 3.382, "c": 13.03}, "sites": [["Ta", "1a", 0, 0, 0], ["Mo", "1d", "1/3", "2/3", 0.5], ["Se", "2g", 0, 0, 0.3748], ["Se", "2h", "1/3", "2/3", 0.1296]], "relaxed_in": "r²SCAN+rVV10", "starting_structure": "a calculated one from the Open Quantum Materials Database"}, "values": {"plasma_frequency_eV": 1.67, "rms_fermi_velocity_1e5_m_per_s": 3.09, "resistivity_times_mean_free_path_1e-16_ohm_m2": 56.1, "lowest_plasma_frequency_eV": 0.48, "highest_plasma_frequency_eV": 2.02, "resistivity_times_mean_free_path_along_best_axis_1e-16_ohm_m2": 38.7, "resistivity_times_mean_free_path_along_worst_axis_1e-16_ohm_m2": 539, "spin_polarisation_of_current_percent": -7}, "ground_state": {"method": "r²SCAN+rVV10", "program": "dft", "energy_above_hull_meV_per_atom": 18, "magnetic_order": "ferromagnetic", "kind_of_order_is_decided_in_this_method": false}, "notes_on_the_results": {"notes": ["The plasma frequency is 2.02 eV in the ab plane and 0.48 along c, with a root mean square of 1.67.", "The resistivity times λ is 38.7 × 10⁻¹⁶ Ω m² in the ab plane and 539 along c, with a harmonic mean of 56.1.", "The mean plasma frequency is 1.14 eV for the majority spin and 1.22 eV for the minority spin, which add in squares. In these sums the two spins have 0.08 and 0.15 states per eV and atom, with root-mean-square velocities of 3.55 and 2.81 × 10⁵ m/s. With one relaxation time, the current's spin polarisation is 7%, in favour of the minority spin.", "The remaining notes are on the crystal's structure and ground state.", "The crystal lies 18 meV per atom above another structure of this formula, one from our own calculations in space group Pm.", "The magnetic order is undecided, since the lowest states are too close to rank with confidence. DFT often gives a metal weak moments that the real one lacks, so this one's may not be real."]}, "run_times": {"this_property": ["r²SCAN+rVV10 single point with band energies, 7 runs (6 atoms, 900 k-points, spin-polarised): from 14 s (bands at 120 k-points) to 37 s (bands at 320 k-points) on 16 vCPUs (AMD EPYC), summing to 3.1 min.", "BoltzTraP2, band interpolation and Boltzmann transport, 4 runs (6 atoms, 4 bands): from 3 s (72 irreducible k-points) to 6 s (840 irreducible k-points) on 4 vCPUs (AMD EPYC), summing to 15 s.", "Together these used 50 vCPU-minutes."]}}